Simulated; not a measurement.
{"formula": "K2AgF3", "space_group": "Immm", "property": "relaxed structure and formation energy", "method": {"name": "r²SCAN", "program": "dft", "known_error": "On oxides and halides in our tests, it missed measured formation enthalpies by 0.07 eV per atom and volumes by 1% on average. Its competing phases and elements may have used any of our builds. Put on one zero, their energies agreed within 0.13 meV per atom in nine of ten, but about one magnetic run in fifty ended in another state."}, "notes": ["A learned potential took the relaxation's first steps, and DFT finished it. No distortion of lower symmetry was looked for, except any that an order of spins or orbitals brings, so the crystal may be unstable against one.", "The hull is built from a list of measured and predicted phases of these elements, in the same method. Most of those were relaxed by a learned potential and then loosely by DFT, which in a few left the potential's cell as it was.", "In our tests the cohesive energies of 22 transition metals missed by 0.4 eV per atom on average, and a compound carries its elements' errors in proportion.", "A label such as F1 counts that element's sites, in the structure's order.", "The formation energy is relative to bcc K, fcc Ag and F₂ molecules.", "r²SCAN puts Cu's and Ag's filled d levels too high, so such a compound's gap is typically 1 to 2 eV too narrow, and can close."], "values": {"formation_energy_eV_per_atom": -2.32, "energy_above_hull_meV_per_atom": 29, "cohesive_energy_eV_per_atom": 3.52, "band_gap_eV": 2.68, "gap_is_direct": false, "least_direct_gap_eV": 2.77, "density_g_per_cm3": 3.9, "volume_Å3_per_atom": 17.25, "magnetic_order": "none", "dimensions_of_bonding": 3, "is_polar": false, "nearest_neighbours_Å": {"Ag–F": 2.48, "K–F": 2.57}, "neighbours": {"K": "6 F (2 at 2.57, 2 at 2.61 and 2 at 2.68 Å) [KF₆ octahedron]", "Ag": "6 F (4 at 2.48 and 2 at 2.61 Å) [AgF₆ octahedron, angles 84 to 96°]", "F1": "4 K at 2.57 Å and 2 Ag at 2.61 Å", "F2": "2 Ag at 2.48 Å and 4 K (2 at 2.61 and 2 at 2.68 Å)"}, "shortest_distances_of_other_pairs_Å": {"K–K": 3.61, "K–Ag": 3.61, "Ag–Ag": 3.67}, "lowest_mixture_of_other_formulas": [{"formula": "KF", "space_group": "Fm-3m", "share_of_atoms": 0.467, "formation_energy_eV_per_atom": -2.929, "structure_is_from": "the Materials Project"}, {"formula": "KAg4F4", "space_group": "I4/m", "share_of_atoms": 0.3, "formation_energy_eV_per_atom": -1.479, "structure_is_from": "our own calculations"}, {"formula": "K2AgF4", "space_group": "P2_1/c", "share_of_atoms": 0.233, "formation_energy_eV_per_atom": -2.307, "structure_is_from": "the Materials Project"}], "energy_above_that_mixture_meV_per_atom": 29}, "structure": {"cell": {"a": 3.668, "b": 5.21, "c": 10.833}, "sites": [["K", "4i", 0, 0, 0.3336], ["Ag", "2a", 0, 0, 0], ["F", "2d", 0.5, 0, 0.5], ["F", "4j", 0.5, 0, 0.1537]], "relaxed_in": "r²SCAN", "before_relaxation": {"source": "a calculated one from the Alexandria database", "space_group": "Immm", "cell": {"a": 3.741, "b": 5.309, "c": 11.082}, "sites": [["K", "4i", 0, 0, 0.3345], ["Ag", "2a", 0, 0, 0], ["F", "2d", 0.5, 0, 0.5], ["F", "4j", 0.5, 0, 0.1546]]}}, "notes_on_the_results": {"notes": ["Through its 6 F, Ag shares edges with 2 Ag, and corners with 2 Ag (Ag–F–Ag 180°). That count leaves out K.", "Another structure of this formula, one built by analogy in space group P-3m1, lies 1 meV per atom below the crystal, which counts as a tie, and has nearly the same volume.", "No moments survive from a start with parallel spins.", "The band gap is indirect, from the zone-boundary point k = (0.5, 0.5, 0) to Γ. The least direct gap lies at Γ. Here k is in the reciprocal axes of the conventional cell."]}, "run_times": {"relaxation_and_ground_state": ["The learned potential PET-MAD, first guess at the structure, which DFT may not use (6 atoms): 8 s on 4 vCPUs (AMD EPYC).", "r²SCAN single point, 2 runs (6 atoms): 7 s (120 k-points, spin-polarised) and 7 s (360 k-points) on 4 vCPUs (Intel Xeon).", "r²SCAN relaxation (6 atoms, 120 k-points, 5 steps): 18 s on 4 vCPUs (Intel Xeon).", "r²SCAN single point with band energies, 2 runs (6 atoms, 96 k-points): 6 s (bands at 21 k-points) and 9 s (bands at 109 k-points) on 4 vCPUs (Intel Xeon).", "Together these used 3.7 vCPU-minutes."]}}